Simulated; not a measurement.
{"formula": "C3H10Cd2N2Se2", "space_group": "Cmc2_1", "property": "refractive index and optical absorption", "method": {"name": "r²SCAN+rVV10 by independent particles, moved to HSE06's gap, without excitons, local fields, phonons or spin–orbit coupling", "program": "dft", "known_error": "In our tests on 54 crystals with direct gaps over 1.2 eV, it missed the refractive index measured below the gap by 3% on average, while Abbe numbers were about a quarter too high, and absorption near the edge was often only half the measured."}, "notes": ["The onsets share the error of HSE06's gap. In our tests on 150 semiconductors to which it gave 1 to 4 eV, HSE06 missed the measured gap by 0.3 eV on average, and was up to about 1 eV too narrow in ionic ones.", "Coordinates of k are in the reciprocal axes of the conventional cell.", "The remaining notes are on the crystal's structure and ground state.", "The gap in r²SCAN+rVV10 is typically 20 to 30% too narrow, by our tests."], "caution": "Some of these results are doubtful; see the notes after them.", "values": {"refractive_index_at_long_wavelengths": 1.95, "electronic_permittivity": 3.8, "refractive_index_at_589_nm": 2.03, "refractive_index_at_589_nm_by_polarisation": {"along a": 2.0, "along b": 2.03, "along c": 2.06}, "birefringence_at_long_wavelengths": 0.046, "birefringence_at_589_nm": 0.064, "abbe_number": 15, "onset_of_direct_absorption_at_1_per_μm_eV": 3.4, "onset_above_band_gap_eV": 0.0, "onset_of_direct_absorption_at_10_per_μm_eV": 3.83, "direct_absorption_at_589_nm_per_μm": 0, "efficiency_of_an_ideal_solar_cell_0.5_μm_thick_by_direct_absorption_percent": 1.7}, "structure": {"cell": {"a": 20.59, "b": 6.852, "c": 6.744}, "sites": [["N", "8b", 0.1224, 0.1885, 0], ["H", "4a", 0, 0.0124, 0], ["H", "4a", 0, 0.2047, 0.1745], ["H", "8b", 0.0605, 0.2254, 0.7596], ["H", "8b", 0.0599, 0.4166, 0.9327], ["H", "8b", 0.1258, 0.2182, 0.1482], ["H", "8b", 0.1276, 0.0409, 0.9844], ["Cd", "8b", 0.21, 0.3489, 0.8524], ["C", "4a", 0, 0.1719, 0.0152], ["C", "8b", 0.0605, 0.2573, 0.9187], ["Se", "8b", 0.1798, 0.2956, 0.4757]], "relaxed_in": "r²SCAN+rVV10", "starting_structure": "a measured one from the Crystallography Open Database"}, "ground_state": {"method": "r²SCAN+rVV10", "program": "dft", "energy_above_hull_meV_per_atom": 54, "magnetic_order": "none"}, "notes_on_the_results": {"notes": ["Every transition is moved up by 0.63 eV, which makes the least direct gap 3.40 eV, as in HSE06. That is also its band gap.", "The transition across r²SCAN+rVV10's least direct gap, at the zone-boundary point k = (1, 0, 0), is allowed: its Kane energy 2|p|²/m is 4.02 eV, as a mean over polarisations (0.00 along a, 5.4 along b and 6.6 along c). That is summed over the 2 transitions within about 0.03 eV of the lowest.", "Some polarisation reaches 1 per μm at 3.40 eV, and at 3.80 eV all of them do, a spread of 0.40 eV. By axis, it is first reached at 3.80 eV along a, 3.40 eV along b and 3.40 eV along c.", "Up to 10 eV, the mean ε₂, smoothed, has peaks of 5.2 at 5.8 eV and 4.8 at 6.9 eV.", "Spin–orbit coupling, which is left out, narrows the band gap by 0.10 eV, and may move the onsets by as much."]}, "run_times": {"this_property": ["HSE06 single point with band energies (38 atoms, 24 k-points, bands at 1 k-point): 60 s on 16 vCPUs (AMD EPYC).", "r²SCAN+rVV10 single point with independent-particle optics, 2 runs (38 atoms, 36 k-points): 15 s (1 k-point for the optics, 58 empty bands) and 4.8 min (106 empty bands) on 16 vCPUs (AMD EPYC).", "Together these used 97 vCPU-minutes."]}}